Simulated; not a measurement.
{"formula": "ScZr2NiCu2Al3", "space_group": "Amm2", "property": "relaxed structure and formation energy", "method": {"name": "r²SCAN", "program": "dft", "known_error": "On alloys and other crystals with few anions or none in our tests, it missed measured formation enthalpies by 0.05 eV per atom and volumes by 1.5% on average. Its competing phases and elements may have used one too. Put on one zero, their energies agreed within 0.13 meV per atom in nine of ten, but about one magnetic run in fifty ended in another state."}, "notes": ["A learned potential took the relaxation's first steps, and DFT finished it. No distortion of lower symmetry was looked for, except any that an order of spins or orbitals brings, so the crystal may be unstable against one.", "The hull is built from a list of measured and predicted phases of these elements, in the same method. Most of those were relaxed by a learned potential and then loosely by DFT, which in a few left the potential's cell as it was.", "In our tests the cohesive energies of 22 transition metals missed by 0.4 eV per atom on average, and a compound carries its elements' errors in proportion.", "The states at the Fermi level are averaged over about 0.1 eV.", "A label such as Al1 counts that element's sites, in the structure's order.", "Our list of phases has no other structure of this formula, so none was compared."], "structure": {"cell": {"a": 3.981, "b": 11.213, "c": 6.561}, "sites": [["Sc", "2a", 0, 0, 0], ["Zr", "4d", 0, 0.2045, 0.3846], ["Ni", "2a", 0, 0, 0.5929], ["Cu", "4e", 0.5, 0.1658, 0.0912], ["Al", "2b", 0.5, 0, 0.3511], ["Al", "4e", 0.5, 0.1217, 0.711]], "relaxed_in": "r²SCAN", "before_relaxation": {"source": "a calculated one from the Open Quantum Materials Database", "space_group": "Amm2", "cell": {"a": 3.92, "b": 11.399, "c": 6.66}, "sites": [["Sc", "2a", 0, 0, 0], ["Zr", "4d", 0, 0.2044, 0.3885], ["Ni", "2a", 0, 0, 0.5954], ["Cu", "4e", 0.5, 0.1652, 0.0925], ["Al", "2b", 0.5, 0, 0.3524], ["Al", "4e", 0.5, 0.1224, 0.7132]]}}, "values": {"formation_energy_eV_per_atom": -0.56, "energy_above_hull_meV_per_atom": 4, "cohesive_energy_eV_per_atom": 4.85, "band_gap_eV": 0.0, "states_at_fermi_level_per_eV_per_atom": 0.58, "unenhanced_sommerfeld_coefficient_mJ_per_K2_per_mol_of_atoms": 1.38, "density_g_per_cm3": 5.6, "volume_Å3_per_atom": 16.27, "magnetic_order": "none", "dimensions_of_bonding": 3, "is_polar": true, "nearest_neighbours_Å": {"Cu–Al": 2.51, "Ni–Al": 2.53, "Sc–Ni": 2.67, "Zr–Ni": 2.67}, "neighbours": {"Sc": "1 Ni at 2.67 Å, 4 Cu at 2.79 Å, 6 Al (2 at 3.04 and 4 at 3.07 Å) and 4 Zr (2 at 3.40 and 2 at 3.41 Å)", "Zr": "1 Ni at 2.67 Å, 4 Cu (2 at 2.80 and 2 at 2.81 Å), 6 Al (2 at 3.01, 2 at 3.04 and 2 at 3.07 Å), 2 Sc at 3.40 and 3.41 Å and 2 Zr at 3.44 Å", "Ni": "6 Al (4 at 2.53 and 2 at 2.55 Å), 2 Zr at 2.67 Å and 1 Sc at 2.67 Å", "Cu": "3 Al (1 at 2.51, 1 at 2.52 and 1 at 2.54 Å), 2 Sc at 2.79 Å and 4 Zr (2 at 2.80 and 2 at 2.81 Å)", "Al1": "2 Cu at 2.52 Å, 2 Ni at 2.55 Å, 2 Al at 2.73 Å, 2 Sc at 3.04 Å and 4 Zr at 3.04 Å", "Al2": "2 Cu at 2.51 and 2.54 Å, 2 Ni at 2.53 Å, 2 Al at 2.73 Å, 4 Zr (2 at 3.01 and 2 at 3.07 Å) and 2 Sc at 3.07 Å"}, "shortest_distances_of_other_pairs_Å": {"Cu–Cu": 3.72, "Sc–Sc": 3.98, "Ni–Ni": 3.98}, "lowest_mixture_of_other_formulas": [{"formula": "Zr3NiCu2Al3", "space_group": "P-62m", "share_of_atoms": 0.667, "formation_energy_eV_per_atom": -0.569, "structure_is_from": "OQMD"}, {"formula": "Sc3NiCu2Al3", "space_group": "P-62m", "share_of_atoms": 0.333, "formation_energy_eV_per_atom": -0.553, "structure_is_from": "OQMD"}], "energy_above_that_mixture_meV_per_atom": 4}, "notes_on_the_results": {"notes": ["The formation energy is relative to hcp Sc (ferromagnetic in r²SCAN, unlike the real metal; the moments lower it by about 40 meV per atom), ω-Zr (lower in r²SCAN than its usual form), ferromagnetic fcc Ni, fcc Cu and fcc Al.", "No lower state came from starting with parallel or opposed spins."]}, "run_times": {"relaxation_and_ground_state": ["The learned potential PET-OMat, first guess at the structure, which DFT may not use (9 atoms): 8 s on 4 vCPUs (Intel Xeon).", "r²SCAN single point, 7 runs (9 atoms): from 14 s (224 k-points, light settings) to 35 s (224 k-points, spin-polarised, light settings) on 4 vCPUs (AMD EPYC), summing to 2.8 min.", "r²SCAN single point, 5 runs (spin-polarised, light settings): from 14 s (9 atoms, 224 k-points) to 30 s (18 atoms, 128 k-points) on 16 vCPUs (AMD EPYC), summing to 1.9 min.", "r²SCAN relaxation (9 atoms, 288 k-points, 7 steps): 18 s on 16 vCPUs (AMD EPYC).", "r²SCAN single point with band energies (9 atoms, 300 k-points, bands at 247 k-points): 19 s on 16 vCPUs (AMD EPYC).", "Together these used 52 vCPU-minutes."]}}